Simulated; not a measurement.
{"formula": "CaFe6Al6", "space_group": "Immm", "property": "Bader charges", "method": {"name": "r²SCAN, with Bader's analysis of the density", "program": "our DFT code", "known_error": "In our tests on over 100 crystals, our DFT code's and VASP's mean charges of an element differed by 0.01 e in the median, and by about 0.3 e at most, in perchlorates, where our DFT code's match a calculation with all the electrons."}, "notes": ["Sites are numbered by element in the order of the structure's list, and are given only where an element's atoms differ by 0.05 e or more.", "A Bader charge is not an oxidation state: in a salt it's usually smaller, and in an alloy it also counts how the atoms share the space.", "Our own script averages the atoms' charges, and gives any maximum of the density on a bond between two like atoms of a non-metal or metalloid to those atoms.", "Electrons between the atoms, as in an electride, count as an atom's unless the density has a maximum there.", "The remaining notes are on the crystal's structure and ground state.", "r²SCAN puts the magnetic metals Cr, Fe and Co too low in energy beside many of their compounds, so one that has been made can seem unstable, most of all where that element is among its competing phases.", "r²SCAN can give a metal moments that are too large, or that the real one lacks, and can choose the wrong order."], "values": {"mean_charges_e": {"Ca": 1.27, "Fe": -1.13, "Al": 0.92}, "charges_of_unlike_sites_e": {"Fe1": -0.99, "Fe2": -1.21, "Al1": 0.88, "Al2": 0.98, "Al3": 0.91}, "mean_basin_volumes_Å3": {"Ca": 12.1, "Fe": 17.4, "Al": 11.3}}, "structure": {"cell": {"a": 4.977, "b": 8.593, "c": 8.639}, "sites": [["Ca", "2a", 0, 0, 0], ["Fe", "4h", 0, 0.2571, 0.5], ["Fe", "8k", 0.25, 0.25, 0.25], ["Al", "4g", 0, 0.3339, 0], ["Al", "4i", 0, 0, 0.3461], ["Al", "4j", 0.5, 0, 0.1931]], "relaxed_in": "r²SCAN", "starting_structure": "a calculated one from the Alexandria database"}, "ground_state": {"method": "r²SCAN", "program": "our DFT code", "energy_above_hull_meV_per_atom": 31, "magnetic_order": "ferromagnetic"}, "run_times": {"this_property": ["Our DFT code, r²SCAN single point with Bader charges (13 atoms, 500 k-points, spin-polarised): 40 s on 16 vCPUs (AMD EPYC)."]}}